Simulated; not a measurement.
{"material": "amorphous SiO₂/largely crystalline HfO₂ with an oxide layer of 75% Sn and 25% Ce", "family": "dipole layers between amorphous silica and largely crystalline hafnia", "design": {"dopant": "Sn", "codopant": "Ce", "share": 25}, "added_cations_1e14_per_cm2": {"Ce": 1.81, "Sn": 5.44}, "method": "Learned potentials made this structure. NEP89 quenched the two films, and PET-MAD relaxed them, and then, with every mass set to 25 u, melted the middle of the stack at 5000 K, held it at 3200 K for 4.5 ps, cooled it to 1400 K in 9 ps and then to 100 K, and relaxed it. r²SCAN at 500 eV (PAW, Γ point, dipole correction) then relaxed it for up to 12 steps, towards 0.12 eV/Å. Atoms tagged 0 stayed where the potentials put them, and those tagged 2 moved as one body. The undoped stacks' and crystalline oxides' values were calculated beforehand in the DFT code, with the same PAW files. A threshold shift is the vacuum step of a blank, which is the same stack with a layer of HfO₂, less this stack's.", "check_against_measurements": "This method missed its check: for six elements, differences between mean shifts were 0.32 V off, where 0.25 was allowed and predicting no change gives 0.44. That supports a large change's direction, and not its size. The other quantities are unchecked. No measured shift was compared for Ce. No measured shift was compared for Sn.", "limits": "There is no silicon channel, gate metal or fixed charge, and the layer was put at the interface by hand. The potentials have no explicit long-range electrostatics. PET-MAD's energies favour large dipoles more than r²SCAN's do, so it probably exaggerates differences between layers. The slab's free faces can set its gap. The melt's height is fixed by an assumed volume for each oxide, which the added thickness mostly repeats.", "note": "This is one small glass. Its step scatters from glass to glass by 0.6 to 1.2 V, depending on the layer, so only the mean of many is a prediction. A state's shares are as the DFT code divides it among the atoms, and another division would give other shares.", "zero_of_the_shifts": "The blank only adds HfO₂ to HfO₂, which should shift nothing, yet its vacuum step lies 0.26 ± 0.05 V from that of the stack with no layer, for an unknown cause. So the zero of these shifts is unsure by about that much, and those from the blank were mostly more negative than the measured ones. This layer's mean shift is negative from the blank and positive from the stack with no layer, so the calculation doesn't show which way it moves a threshold.", "threshold_shift_of_all_cells_V": {"mean": -0.17, "standard_error": 0.061, "cells": 120, "mean_from_the_stack_with_no_layer": 0.108}, "r2SCAN": {"vacuum_step_hafnia_less_silica_eV": -1.554, "slab_gap_eV": 1.68, "highest_filled_state_shares": {"O": 0.96, "Si": 0.01, "Hf": 0.02, "Sn": 0.01, "Ce": 0.0}, "lowest_empty_state_shares": {"O": 0.03, "Si": 0.0, "Hf": 0.0, "Sn": 0.0, "Ce": 0.97}, "threshold_shift_V": 0.005, "largest_force_left_eV_per_angstrom": 0.078, "dopants": {"Ce": {"effective_coordination_number": 3.6, "oxygen_bond_angstrom": 2.146, "share_of_its_oxygens_on_Si": 0.44, "share_of_its_oxygens_on_Hf": 0.22}, "Sn": {"effective_coordination_number": 5.0, "oxygen_bond_angstrom": 2.031, "share_of_its_oxygens_on_Si": 0.4, "share_of_its_oxygens_on_Hf": 0.48}}, "Si_O_Si_bridges": 40, "oxygens_on_one_Si": 16, "O_O_bonds": 0}, "structure_from_the_learned_potentials": {"cell_angstrom": [10.5, 10.5, 30.0], "elements": "O O Si O O O O O O O Si O O O Si Si O O Si Si O O Si Si O O Si O Si Si O Si Si Si Si Si O Si Si O Si O Si O O O O O Si O O O O O O Si O O O O O O O Si O O Si O O O O O Hf O O Hf O O O O O Hf Hf Hf O Hf O O O O Hf O O O Hf O O Hf Hf O O O O O O O Hf O O O Hf Hf Hf O O O O O O O O Hf O O O Hf Hf Hf O Hf O Hf O O Hf O O O O Hf Hf Hf O O O Sn Sn Sn O O O O O Sn O O Ce O O Sn O O O O O Ce Sn O", "tags": "010111010010110100001001011111000111000000000101000011110111110111111000211212212211112222212211112211211212211121122121221121121222211211221221111111111111111111111111", "positions_angstrom": [[8.918, 8.432, 8.63], [6.508, 5.421, 14.834], [9.775, 1.052, 7.396], [7.756, 0.196, 11.251], [9.822, 8.916, 10.992], [5.197, 0.771, 11.28], [4.837, 8.443, 8.228], [5.168, 6.307, 17.151], [6.283, 1.078, 8.844], [0.777, 1.049, 6.809], [8.64, 1.861, 15.952], [5.702, 6.305, 5.799], [0.835, 0.624, 11.525], [5.056, 6.736, 10.239], [7.134, 6.383, 6.672], [1.685, 0.296, 12.916], [3.78, 4.45, 5.544], [2.109, 9.531, 5.684], [1.842, 8.138, 6.525], [5.511, 2.351, 8.198], [7.608, 3.093, 16.1], [2.535, 3.349, 7.498], [4.111, 5.93, 6.195], [8.57, 3.451, 10.691], [6.579, 3.515, 7.975], [9.224, 6.978, 12.75], [0.379, 1.514, 10.239], [0.536, 9.946, 13.671], [0.327, 9.222, 17.378], [8.858, 7.95, 10.117], [4.159, 5.885, 7.819], [8.142, 3.76, 7.697], [2.794, 3.078, 9.067], [2.729, 3.062, 13.853], [2.214, 4.863, 11.554], [9.736, 5.88, 11.663], [8.94, 2.442, 7.097], [2.239, 0.499, 6.382], [9.228, 8.556, 7.039], [8.087, 7.658, 6.27], [5.133, 6.892, 8.662], [8.111, 5.044, 6.672], [3.501, 2.99, 6.234], [4.367, 2.756, 9.267], [4.866, 2.257, 6.724], [9.928, 2.606, 10.938], [2.849, 6.98, 5.876], [8.724, 4.602, 11.827], [3.508, 9.333, 8.557], [3.264, 0.193, 7.663], [6.653, 6.576, 8.214], [2.259, 8.384, 8.094], [7.355, 8.002, 10.738], [2.149, 3.646, 15.255], [4.296, 3.569, 13.786], [4.25, 9.962, 11.491], [0.204, 7.961, 6.582], [2.459, 4.372, 10.013], [7.163, 2.647, 10.834], [6.267, 6.399, 12.545], [5.182, 8.731, 11.943], [5.033, 7.777, 20.745], [8.663, 4.085, 9.208], [6.628, 1.114, 10.541], [3.473, 9.688, 10.099], [0.81, 5.642, 11.684], [5.978, 7.456, 11.366], [1.781, 1.937, 9.568], [1.996, 3.567, 12.503], [9.102, 10.183, 6.787], [2.8, 1.732, 5.451], [9.939, 0.973, 9.016], [10.265, 7.911, 24.122], [6.712, 10.15, 19.006], [8.487, 2.432, 20.739], [6.764, 2.663, 24.125], [1.445, 5.004, 20.659], [1.518, 3.956, 24.496], [3.265, 1.188, 22.735], [5.028, 10.328, 20.923], [10.263, 9.162, 22.539], [3.265, 2.661, 24.123], [8.464, 0.93, 19.268], [10.284, 8.586, 20.522], [10.004, 9.593, 18.815], [6.457, 4.603, 16.715], [8.515, 1.517, 24.549], [3.265, 6.438, 22.737], [6.766, 6.438, 22.736], [8.513, 9.206, 24.497], [8.515, 5.325, 23.024], [4.874, 2.494, 20.53], [10.266, 6.44, 22.733], [1.514, 1.515, 24.547], [3.33, 8.931, 20.42], [10.076, 2.588, 16.102], [2.983, 2.394, 18.503], [10.248, 3.471, 20.394], [3.265, 7.912, 24.124], [5.014, 1.515, 24.548], [1.503, 10.22, 20.745], [6.822, 7.386, 18.965], [10.264, 1.189, 22.736], [3.382, 5.0, 18.829], [7.817, 8.406, 14.385], [5.015, 6.765, 24.549], [5.101, 6.308, 19.264], [6.764, 9.161, 22.54], [10.264, 3.912, 22.542], [8.432, 4.971, 20.871], [8.444, 6.123, 19.165], [5.13, 0.953, 19.258], [6.766, 7.91, 24.124], [9.598, 4.349, 18.681], [10.284, 1.825, 19.065], [5.011, 3.956, 24.497], [8.511, 3.958, 24.499], [6.628, 4.811, 18.853], [6.765, 1.188, 22.737], [2.295, 1.497, 13.823], [8.517, 6.765, 24.549], [5.015, 0.075, 23.024], [8.548, 10.2, 20.898], [1.594, 2.45, 20.639], [3.264, 3.912, 22.539], [3.158, 3.693, 20.43], [6.747, 3.55, 20.452], [1.514, 0.076, 23.021], [5.017, 5.017, 20.899], [5.014, 5.326, 23.024], [5.014, 9.206, 24.497], [8.513, 0.077, 23.024], [6.764, 3.91, 22.541], [1.682, 7.718, 20.561], [6.838, 8.788, 20.484], [1.513, 9.206, 24.495], [6.793, 2.141, 18.931], [10.263, 6.933, 19.144], [3.265, 9.16, 22.54], [10.265, 2.662, 24.125], [1.708, 6.466, 18.881], [1.514, 5.326, 23.024], [1.514, 6.765, 24.549], [8.359, 0.76, 17.175], [1.295, 4.999, 17.374], [4.778, 5.503, 13.559], [8.208, 6.428, 14.382], [7.814, 9.619, 15.997], [8.359, 0.738, 14.749], [4.013, 6.928, 14.771], [8.512, 7.643, 20.759], [9.428, 6.46, 10.184], [3.408, 5.767, 12.134], [9.938, 4.523, 16.62], [4.824, 3.522, 16.731], [9.614, 8.849, 16.374], [4.157, 8.057, 16.419], [1.208, 0.088, 17.255], [8.29, 5.79, 17.008], [1.599, 0.944, 19.055], [3.447, 10.324, 18.892], [5.889, 9.284, 16.371], [9.779, 5.328, 14.824], [3.069, 10.014, 12.578], [1.407, 7.987, 17.43], [9.105, 9.735, 12.717], [2.934, 3.816, 17.043], [3.524, 7.575, 18.759]]}, "structure_after_r2SCAN": {"cell_angstrom": [10.5, 10.5, 30.0], "elements": "O O Si O O O O O O O Si O O O Si Si O O Si Si O O Si Si O O Si O Si Si O Si Si Si Si Si O Si Si O Si O Si O O O O O Si O O O O O O Si O O O O O O O Si O O Si O O O O O Hf O O Hf O O O O O Hf Hf Hf O Hf O O O O Hf O O O Hf O O Hf Hf O O O O O O O Hf O O O Hf Hf Hf O O O O O O O O Hf O O O Hf Hf Hf O Hf O Hf O O Hf O O O O Hf Hf Hf O O O Sn Sn Sn O O O O O Sn O O Ce O O Sn O O O O O Ce Sn O", "tags": "010111010010110100001001011111000111000000000101000011110111110111111000211212212211112222212211112211211212211121122121221121121222211211221221111111111111111111111111", "positions_angstrom": [[8.918, 8.432, 8.63], [6.108, 5.287, 14.895], [9.775, 1.052, 7.396], [7.731, 0.142, 11.217], [9.781, 8.871, 11.036], [5.19, 0.735, 11.292], [4.837, 8.443, 8.228], [4.535, 5.94, 17.181], [6.283, 1.078, 8.844], [0.777, 1.049, 6.809], [8.089, 1.584, 15.982], [5.702, 6.305, 5.799], [0.821, 0.584, 11.488], [5.058, 6.704, 10.242], [7.134, 6.383, 6.672], [1.605, 0.217, 12.882], [3.78, 4.45, 5.544], [2.109, 9.531, 5.684], [1.842, 8.138, 6.525], [5.511, 2.351, 8.198], [7.002, 2.774, 16.09], [2.535, 3.349, 7.498], [4.111, 5.93, 6.195], [8.564, 3.426, 10.68], [6.579, 3.515, 7.975], [9.144, 6.916, 12.799], [0.382, 1.508, 10.234], [0.444, 9.85, 13.611], [-0.341, 8.85, 17.435], [8.844, 7.929, 10.114], [4.159, 5.885, 7.819], [8.142, 3.76, 7.697], [2.794, 3.078, 9.067], [2.508, 2.994, 13.864], [2.128, 4.805, 11.523], [9.689, 5.866, 11.678], [8.94, 2.442, 7.097], [2.239, 0.499, 6.382], [9.228, 8.556, 7.039], [8.087, 7.658, 6.27], [5.133, 6.892, 8.662], [8.111, 5.044, 6.672], [3.501, 2.99, 6.234], [4.367, 2.756, 9.267], [4.866, 2.257, 6.724], [9.934, 2.609, 10.938], [2.849, 6.98, 5.876], [8.665, 4.591, 11.813], [3.508, 9.333, 8.557], [3.264, 0.193, 7.663], [6.653, 6.576, 8.214], [2.259, 8.384, 8.094], [7.355, 7.927, 10.801], [1.782, 3.574, 15.198], [4.062, 3.52, 13.897], [4.234, 9.932, 11.499], [0.204, 7.961, 6.582], [2.39, 4.373, 9.978], [7.171, 2.605, 10.835], [6.162, 6.299, 12.585], [5.156, 8.684, 11.964], [4.352, 7.336, 20.815], [8.663, 4.085, 9.208], [6.614, 1.083, 10.531], [3.476, 9.663, 10.102], [0.759, 5.628, 11.738], [5.949, 7.406, 11.392], [1.792, 1.927, 9.575], [1.907, 3.489, 12.443], [9.102, 10.183, 6.787], [2.8, 1.732, 5.451], [9.939, 0.973, 9.016], [9.585, 7.435, 24.185], [6.049, 9.711, 19.05], [7.814, 1.979, 20.782], [6.085, 2.187, 24.188], [0.788, 4.553, 20.746], [0.838, 3.48, 24.56], [2.585, 0.712, 22.798], [4.373, 9.883, 20.979], [9.583, 8.686, 22.602], [2.585, 2.185, 24.186], [7.805, 0.493, 19.304], [9.61, 8.168, 20.57], [9.256, 9.147, 18.83], [5.88, 4.296, 16.732], [7.835, 1.041, 24.612], [2.585, 5.962, 22.8], [6.086, 5.962, 22.8], [7.834, 8.73, 24.56], [7.835, 4.849, 23.087], [4.191, 2.062, 20.57], [9.586, 5.964, 22.796], [0.834, 1.039, 24.61], [2.667, 8.514, 20.47], [9.506, 2.341, 16.171], [2.247, 2.065, 18.504], [9.587, 3.017, 20.465], [2.585, 7.436, 24.187], [4.335, 1.039, 24.611], [0.814, 9.78, 20.773], [6.152, 6.953, 19.049], [9.584, 0.713, 22.799], [2.719, 4.628, 18.88], [7.397, 8.247, 14.216], [4.336, 6.289, 24.612], [4.437, 5.886, 19.342], [6.084, 8.685, 22.603], [9.584, 3.436, 22.605], [7.75, 4.504, 20.95], [7.791, 5.692, 19.286], [4.492, 0.523, 19.325], [6.086, 7.434, 24.187], [9.011, 3.946, 18.774], [9.624, 1.381, 19.147], [4.331, 3.48, 24.56], [7.832, 3.482, 24.562], [5.964, 4.386, 18.901], [6.085, 0.712, 22.8], [2.138, 1.418, 13.836], [7.837, 6.289, 24.612], [4.335, -0.401, 23.087], [7.881, 9.754, 20.949], [0.958, 1.993, 20.703], [2.585, 3.436, 22.602], [2.485, 3.282, 20.48], [6.079, 3.108, 20.5], [0.834, -0.4, 23.084], [4.34, 4.577, 20.954], [4.335, 4.85, 23.088], [4.334, 8.73, 24.56], [7.834, -0.399, 23.087], [6.085, 3.434, 22.604], [1.038, 7.296, 20.618], [6.173, 8.354, 20.547], [0.833, 8.73, 24.558], [6.136, 1.711, 18.986], [9.607, 6.509, 19.256], [2.585, 8.684, 22.603], [9.585, 2.186, 24.188], [1.045, 6.094, 18.923], [0.834, 4.85, 23.088], [0.834, 6.289, 24.612], [7.749, 0.448, 17.167], [0.674, 4.674, 17.369], [4.528, 5.435, 13.603], [7.765, 6.266, 14.137], [7.3, 9.358, 15.885], [7.93, 0.495, 14.729], [3.631, 6.82, 14.734], [7.843, 7.207, 20.848], [9.432, 6.447, 10.19], [3.356, 5.693, 12.063], [9.293, 4.261, 16.686], [4.246, 3.2, 16.847], [9.048, 8.532, 16.302], [3.677, 7.755, 16.513], [0.543, -0.293, 17.342], [7.672, 5.414, 17.186], [0.958, 0.562, 19.112], [2.792, 9.95, 18.946], [5.416, 8.953, 16.323], [9.147, 5.108, 14.896], [3.033, 9.999, 12.565], [0.698, 7.599, 17.542], [8.96, 9.599, 12.761], [2.343, 3.502, 17.08], [2.893, 7.206, 18.79]]}, "run_times": ["melt and quench of 2 cells with the learned potential PET-MAD, 64 runs (168 atoms): 2,030 to 7,468 s each on 4 vCPUs (AMD EPYC, Intel Xeon).", "r²SCAN relaxation, 128 runs (168 atoms): 374 to 7,427 s each on 16 vCPUs (AMD EPYC, Intel Xeon).", "HSE06 single point, 3 runs (168 atoms): 549 to 1,929 s each on 16 vCPUs (AMD EPYC, Intel Xeon)."]}